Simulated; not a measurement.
{"formula": "BaSr7Cu3Co5O24", "space_group": "Cm", "property": "orbital make-up of the electronic states", "method": {"name": "r²SCAN+U (U = 2.3 eV on Co), with Löwdin's projections of the states", "program": "our DFT code", "known_error": "In our tests on eleven compounds of Cr to Ni, VASP's U, which acts on other orbitals than our DFT code's, gave the d states 1 to 9 points more of the valence edge, in one made the lowest empty state another band's, and moved the d states' centre up by up to 0.4 eV and the anion's p down by up to 0.6 in the five where those were compared, while another choice of orbitals often changes a share by 10 to 60% of itself."}, "notes": ["Our DFT code projects the states on free atoms' orbitals, made orthogonal by Löwdin's method, and our own script averages over energy, so counts and shares are approximate.", "A shell's centre is the mean energy of the middle 80% of its filled states, over all its element's atoms, and its marks are the means around their 10% and 90% points. Its count includes its share of the bonds, so a formally empty shell has one too.", "What a shell has below the lowest energy that is counted, as in the 2s bands of N, O and F, is left out, so its count can be short.", "Energies are from the Fermi level, and states are counted down to −12 eV, or −17 for Ba 5p. A shell may have gaps between its marks, so its centre is a mean and needn't be a level. Weight in a distant band can pull a mark far out, and the centre too.", "The U lowers the filled states of the shell that it acts on and raises the empty ones, so these figures depend on its size.", "Densities of states are of both spins, and are converged to about 5%, except beside narrow peaks and in dips. Those at the Fermi level are averaged over about 0.1 eV, so beside a steep edge they take in its tail.", "The rest of the states lies in shells that aren't named, such as most elements' outer s, or in no orbital, as between the atoms. Most metals' empty p shells aren't projected on, so their neighbours' counts and shares take in part of that weight.", "The empty d shells of Ba and Sr are projected on for the shares, and not for the counts.", "The d shells of Ba and Sr are wide enough to take in part of the neighbours' states, so their weight at the Fermi level can be too high.", "These states are calculated without spin–orbit coupling, which would split Ba 5p.", "The remaining notes are on the crystal's structure and ground state.", "r²SCAN binds monovalent Cu in oxides too weakly against divalent Cu and the metal, by about 0.1 eV for each Cu atom in our test against measurement. So it makes Cu₂O unstable against CuO and Cu, though the real one is stable.", "r²SCAN+U can choose the wrong magnetic order, or give one to a crystal that really has none."], "caution": "The crystal's structure or ground state is in some doubt; see the notes after the results.", "structure": {"cell": {"a": 10.92, "b": 10.944, "c": 7.651, "beta": 90.02}, "sites": [["Ba", "2a", 0.0002, 0, 0.002], ["Sr", "2a", 0.0009, 0, 0.4945], ["Sr", "2a", 0.4966, 0, 0.4935], ["Sr", "2a", 0.4974, 0, 1.0035], ["Sr", "4b", 0.2491, 0.2485, 1.004], ["Sr", "4b", 0.2489, 0.2486, 0.4948], ["Cu", "2a", 0.2494, 0, 0.249], ["Cu", "4b", 0.4987, 0.2496, 0.2494], ["Co", "2a", 0.2495, 0, 0.7475], ["Co", "2a", 0.7477, 0, 0.2494], ["Co", "2a", 0.7479, 0, 0.7469], ["Co", "4b", 0.4988, 0.2486, 0.7476], ["O", "2a", 0.2487, 0, 0.4971], ["O", "2a", 0.2567, 0, 0.9999], ["O", "2a", 0.7463, 0, 0.0157], ["O", "2a", 0.747, 0, 0.4829], ["O", "4b", 0.121, 0.3736, 0.2491], ["O", "4b", 0.1302, 0.123, 0.7462], ["O", "4b", 0.1261, 0.1286, 0.2536], ["O", "4b", 0.1285, 0.3795, 0.7485], ["O", "4b", 0.3667, 0.3774, 0.7442], ["O", "4b", 0.3723, 0.3698, 0.255], ["O", "4b", 0.3752, 0.1249, 0.2509], ["O", "4b", 0.3707, 0.1208, 0.746], ["O", "4b", 0.4982, 0.246, 0.9854], ["O", "4b", 0.4997, 0.2495, 0.5112]], "relaxed_in": "r²SCAN+U (U = 2.3 eV on Co)", "starting_structure": "a calculated one from the Materials Project"}, "values": {"filled_shells": {"Ba 5p": {"electrons_per_atom": 5.9, "centre_eV": -9.93, "lower_mark_eV": -10.0, "upper_mark_eV": -7.4}, "Cu 3d": {"electrons_per_atom": 8.9, "centre_eV": -3.44, "lower_mark_eV": -5.2, "upper_mark_eV": -1.0}, "Co 3d": {"electrons_per_atom": 6.8, "centre_eV": -4.81, "lower_mark_eV": -6.8, "upper_mark_eV": -1.4}, "O 2p": {"electrons_per_atom": 5.0, "centre_eV": -2.3, "lower_mark_eV": -5.4, "upper_mark_eV": -0.5}}, "states_at_the_fermi_level_per_eV_per_atom": 0.46, "mean_states_per_eV_per_atom_in_ranges_from_the_fermi_level": {"−1.5 to 0 eV": 1.06, "−0.3 to 0 eV": 0.66, "0 to 0.3 eV": 0.28, "0 to 1.5 eV": 0.29}, "shares_at_the_fermi_level_percent": {"O 2p": 82, "Co 3d": 7, "Cu 3d": 7, "Sr 4d": 1, "the rest": 2}, "states_at_the_fermi_level_per_eV_per_atom_of_its_element": {"Ba 5d": 0.025, "Sr 4d": 0.028, "Cu 3d": 0.42, "Co 3d": 0.27, "O 2p": 0.63}}, "ground_state": {"method": "r²SCAN+U", "program": "our DFT code", "energy_above_hull_meV_per_atom": 108, "magnetic_order": "ferromagnetic", "kind_of_order_is_decided_in_this_method": false}, "notes_on_the_results": {"notes": ["Within 1.5 eV of the Fermi level the density of states, per eV and atom and averaged over about 0.1 eV, is highest (1.39) at −1.00 eV. It stays above half of that from −2.12 to −0.18 eV, which reaches beyond those 1.5 eV. Within 1.5 eV of the Fermi level it is lowest (0.14) at +0.60 eV.", "The remaining notes are on the crystal's structure and ground state.", "The magnetic order is undecided, since the lowest states are too close to rank with confidence.", "The electrons with a U may settle in several states, and this is the lowest that a search found in this cell.", "The crystal comes out as a metal with its U, which suits insulators: a U favours moments, and an order of charges or orbitals that would open a gap can be missed."]}, "run_times": {"this_property": ["Our DFT code, r²SCAN+U single point with density of states, 2 runs (40 atoms, 5×5×5 k-mesh, 9×9×9 k-mesh for the density of states, spin-polarised): 17 min each on 16 vCPUs (AMD EPYC).", "Of these, the runs added for the analysis of the shells (methods run: r²SCAN+U) used 4.6 vCPU-hours.", "Of these, the runs added for the analysis of the Fermi level (methods run: r²SCAN+U) used 4.5 vCPU-hours.", "A calculation may also rest on runs that weren't added for it."]}}